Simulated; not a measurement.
{"formula": "Sc3In3ZrSe8", "space_group": "R-3m", "property": "point defect", "of": {"defect": "Sc on In's site"}, "method": {"name": "r²SCAN+rVV10 supercell at one k-point, searched from several starting structures in PBEsol, corrected for its size, and set against HSE06's band edges", "program": "VASP 6.6.1, with our DFT code for the band edges and the permittivity, and pydefect 0.10.1 for the correction", "known_error": "This sort of defect wasn't checked systematically, but donors' levels deeper than 0.1 eV were 0.4 eV from measured ones on average, and anion vacancies' 0.6 eV; formation energies were 0.5 eV off for Schottky and Frenkel pairs, nearly all in halides, and a like calculation of neutral oxygen vacancies was 0.8 eV off; those tests had no host whose gap r²SCAN closes."}, "notes": ["Charges from +2 to 0 were calculated, in a supercell of 60 atoms whose images lie 11.7 Å apart. There, at one mean-value k-point, away from Γ, VASP relaxed ten defect structures with PBEsol, and then, with r²SCAN+rVV10, the best at each charge that the defect held. A relaxation stops, often at its first step in the second functional, once it is predicted to gain under 4 meV more in the first or 8 meV in the second, and that gain is counted. One that runs out of steps may have up to 50 meV left. The size correction (after Kumagai and Oba) uses a static permittivity of 26 to 39 by axis, from our DFT code's perturbation theory with r²SCAN. That functional gives this crystal next to no gap, so the permittivity is a rough one, from a coarse k-mesh that avoids the points of high symmetry, and with the response to a field in HSE06.", "Where Sc has a partly filled d or f shell, its levels are less sure, since r²SCAN misplaces such a shell.", "Only the nearest neighbours are listed, so longer bonds may be left out."], "caution": "Some of these results are doubtful; see the notes after them.", "structure": {"cell": {"a": 7.719, "c": 22.773}, "sites": [["Sc", "9d", 0.5, 0, 0.5], ["In", "9e", 0.5, 0, 0], ["Zr", "3b", 0, 0, 0.5], ["Se", "6c", 0, 0, 0.2335], ["Se", "18h", 0.1662, 0.8338, 0.568]], "relaxed_in": "r²SCAN+rVV10", "starting_structure": "a calculated one from the Alexandria database"}, "values": {"host_band_gap_eV": 0.29, "stable_charges": [1, 0], "further_charges_may_be_stable": true, "transition_levels": [{"charges": "+1/0", "above_valence_band_eV": null, "below_conduction_band_eV": null}], "formation_energy_with_fermi_level_at_valence_band_top_eV": {"+2": 2.18, "+1": 2.0, "0": null}, "formation_energy_with_fermi_level_in_mid_gap_eV": 2.15, "growth_for_these_energies": {"favours_the_defect": "most", "chemical_potentials_from_elements_at_0_K_eV": {"Sc": -2.98, "In": 0.0}, "in_equilibrium_with": ["the phases into which the crystal would decompose, in its place", "elemental In", "solid InSe from the Materials Project", "solid Sc₂Se₃ from the Materials Project"]}, "unpaired_electrons": {"+1": 1}}, "ground_state": {"method": "r²SCAN+rVV10", "program": "our DFT code", "energy_above_hull_meV_per_atom": 26, "magnetic_order": "none"}, "notes_on_the_results": {"notes": ["Aligned by the mean electrostatic potential, HSE06's valence-band top lies 0.07 eV below r²SCAN+rVV10's, and its conduction-band bottom 0.24 eV above r²SCAN+rVV10's, whose bands overlap by 0.02 eV with the supercell's settings. Since its bands meet or nearly do, r²SCAN+rVV10's edges needn't be the same states as HSE06's, so whatever rests on them is rough. Unless it is said below, a deep level stays put while those edges move, so its depth changes by that edge's shift.", "The level (+1/0) isn't given: a further electron may well be held like the one before it, but this method can't show how deeply. It isn't known whether the defect can turn negative.", "At a charge of +1, with one unpaired electron and 59% of the atoms' spin on one Sc and one Zr, it has 6 Se at 2.71 to 3.22 Å, where In had 6 Se at 3.17 Å, and lies 0.3 Å off the site.", "These energies put the crystal 26 meV per atom above its competing phases of other formulas, which is within the functional's error, so it is taken as level with them, which narrows the chemical potentials' range or fixes them.", "These further numbers aren't settled. By r²SCAN+rVV10's own states, at +2, +1 and 0, (+1/0) lies 0.31 eV inside the conduction band. A carrier in a wide orbital is counted from its band edge there, and moves with it from r²SCAN to HSE06. The energy of so spread an electron depends on the cell. At its one k-point, the perfect crystal's lowest empty level lies 0.19 eV above the conduction-band bottom.", "These numbers aren't settled, and are only for information. With the Fermi level at the valence-band top, the formation energy came out at 2.28 eV or less at a charge of 0. A bound isn't a run's energy, but that of the next charge with a weakly bound carrier added.", "The remaining notes are on the crystal's structure and ground state.", "The ground state's bands, in r²SCAN+rVV10, touch or overlap only slightly, and that functional can close a real gap."]}, "run_times": {"this_property": ["Our DFT code, r²SCAN single point, 2 runs (15 atoms): 10 s (25 k-points) and 17 s (100 k-points) on 4 vCPUs (AMD EPYC).", "Our DFT code, r²SCAN single point (15 atoms, 245 k-points): 9 s on 16 vCPUs (AMD EPYC).", "Our DFT code, r²SCAN single point with band energies, 2 runs (15 atoms, 4×4×4 k-mesh): 11 s (bands at 51 k-points) and 30 s (bands at 249 k-points) on 16 vCPUs (AMD EPYC).", "Our DFT code, r²SCAN single point with band energies, 2 runs (15 atoms, 4×4×4 k-mesh): 16 s (bands at 7 k-points) and 23 s (bands at 17 k-points) on 4 vCPUs (AMD EPYC).", "Our DFT code, HSE06 single point with band energies, 2 runs (15 atoms, 50 k-points): 2.0 min (bands at 1 k-point) and 4.1 min (bands at 3 k-points) on 16 vCPUs.", "Our DFT code, r²SCAN single point with band energies (15 atoms, 4×4×4 k-mesh, bands at 4 k-points): 20 s on 4 vCPUs (Intel Xeon).", "Our DFT code, r²SCAN DFPT permittivity and Born charges with their ground state (15 atoms, 25 k-points): 6.4 min on 16 vCPUs (Intel Xeon).", "Our DFT code, HSE06 DFPT permittivity and Born charges with their ground state (15 atoms, 25 k-points): 63 min on 32 vCPUs (Intel Xeon).", "Our DFT code, r²SCAN DFPT Γ-point phonons with their ground state (15 atoms, 25 k-points): 32 min on 16 vCPUs (Intel Xeon).", "pydefect, finite-size charge corrections, 13 runs: 2 to 4 s each on 4 vCPUs, summing to 39 s.", "Its runs, timed or not, include those on the perfect crystal, and any on an element, but not those behind its hull of competing phases."]}}